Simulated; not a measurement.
{"series": "Selective deposition: Ge₂H₆ [digermane], with no inhibitor, on two surfaces. The first is each member in turn, and the second is amorphous SiO₂ with 4.1 OH per nm²", "what_changes": "the first surface", "about": "These values are gathered from the members' own records, and the series may have further members that aren't given here. A pair of members is compared in the methods that have both. The methods disagree on it if two put it in opposite orders, each by more than any stated margin, and it's otherwise too close to tell if one is within that margin. Signs are counted likewise. A percentage is null where the mean size is within the margin. Agreement between methods doesn't show that they're right.", "quantities": [{"quantity": "log₁₀ of the precursor's uptake on the first surface over that on the second, at 250 °C", "methods_and_checks": ["Plane-wave PAW DFT, on periodic slabs. Learned potentials quenched any glass and proposed the poses and paths, and r²SCAN+rVV10 refined the lowest, so it gives the structures, bond lengths and charges. The other functionals' energies are single points on those structures, with hybrids only where the slab has a gap. A lower pose or path may exist, and only a few sorts of first reaction were searched. Rates are by transition-state theory, with the precursor at 10 Pa, and some vibrations only estimated. They can't exceed the collisions, so methods that reach that limit agree whatever their barriers. The precursor's uptake is how often an empty site gains it for at least a second. Where the bound molecule stays that long, every collision is assumed to count, less any that a calculated saddle before that state turns back. Otherwise it's the collisions times the chance of its likeliest reaction that leaves its central atom there. It has a range where a product can fall back or carry that atom off, or where the whole molecule, if it ignored its neighbours, would fill most sites but leaves within a second, as the further step that uses that state up takes a second or no time. Where r²SCAN+rVV10 has a by-product leave within that second, its calculated exit is the further step, and gives no range. A method that gives a member such a range has no value for it, so the tallies leave it out, and can overstate the agreement. An H that splits off on a metal is assumed not to return. rev-vdW-DF2 and optB88-vdW are close kin, so their agreement shows little. A star marks what is bound to the surface, and ·H a molecule or ligand that has taken up a hydrogen. This method's transition states missed our check against measurements: r²SCAN+rVV10 put 18 of 19, mostly of small molecules on silicon and metals, lower against the gas than experiments do, and was off by 0.38 eV on average (76% of their mean size, or 3.7 decades in a rate at 250 °C), and rev-vdW-DF2 by 0.30 eV (59%). A second check judged r²SCAN+rVV10's mean errors by pass marks that we fixed beforehand. Its measurements are mostly of small molecules, and its desorptions mostly of weakly bound ones, near 200 K. The 55 free-energy barriers to desorption from metals were 22% off, mostly too high, which passes, but is no better than guessing one value for all (rev-vdW-DF2 was 30% off, mostly too low, and misses). Without Au and Ag r²SCAN+rVV10's error is 32%, which would miss. The 31 on bare oxides and graphite were 18% off, which passes (rev-vdW-DF2 was 29% off, and misses). The 20 prefactors of desorption were 1.5 decades off, mostly too high, which only just passes, but is no better than guessing one value for all. The 16 free-energy barriers to a first reaction on metals were 26% off, mostly too low, which misses (rev-vdW-DF2 was 26% off, mostly too low, and misses). The 14 free-energy barriers to a layer's decomposition on metals were 51% off, mostly too high, which misses, and is no better than guessing one value for all (rev-vdW-DF2 was 50% off, and misses). The worst was four times too high, in a perfect layer that left its fragments no free site, and 3 more layers gave no value. The 10 chances that a precursor reacts at a collision were 4.2 decades off, too high in 8, which misses, and is no better than guessing one value for all (rev-vdW-DF2 was 4.0 decades off, too high in 8, and misses). About half of those references are our estimates from the dose that saturates a face, whereas the calculation is for its best site. The 12 chances that H₂ or CH₄ reacts at a collision with a metal were 1.6 decades off, too high in 12, which passes (rev-vdW-DF2 was 1.0 decades off, too high in 10, and passes). The 43 full layers' densities were 27% off, which misses. On metals the outcome was right for 42 of 43 molecules that react on heating, and 18 of 27 that leave whole, which misses. Another 5 of its slowest cases hadn't ended. No rate was checked for a precursor of Mo, Ru or Hf, on a native oxide, or for any precursor on a layer. Such calculations failed our test of whether they predict a measured selectivity. A kinetic rule, which we fixed beforehand, turned their energies into a call of growth on one surface, on the other, or with no selectivity. It was right for 22 of 50 published cases (44%), where always saying “no selectivity” is right for 25. Of the 25 selective cases it got 6 and had 3 backwards, and it called 9 of the other 25 selective. Where all the functionals agreed it was right for 19 of 38. On 24 further cases it got 11, as does that same guess. This tests the slabs, the energies and that rule together, and says nothing of any one energy's accuracy. The simpler comparisons of rates that are given here weren't tested themselves, and neither they nor the methods' agreement should be read as a forecast of whether or where a film grows. Each surface is one small, ideal patch, which is taken to stay as it is. A rate is that of the most reactive site that was found, however scarce, so a face with few such sites can seem as reactive as one with many. Steps, grain boundaries, dirt, later reactions, the precursor's decomposition in the gas and the growth of nuclei are left out, so a ratio of first steps' rates isn't a film's selectivity."], "members": [{"member": "Ge(100)-(2×1), with one H on each dimer atom", "note": "By r²SCAN+rVV10, on H-terminated Ge the precursor is taken up by reacting (Ge–H* + Ge₂H₆ → Ge–GeH₂(GeH₃)* + H₂), at under 10^-10 s⁻¹. On H-terminated Ge that reaction may have an easier way than the one that is given, so the rate may be too low. On H-terminated Ge every H is taken to stay, but some may leave as H₂ at this temperature, and the uptake at the freed atoms, which is left out, could be far faster and so overturn any lead of the other face's. On SiO₂ the precursor is taken up by reacting (O–H* + Ge₂H₆ → O–GeH₂(GeH₃)* + H₂), at under 10^-10 s⁻¹. Its calculated uptake is at least tenfold faster on SiO₂ by r²SCAN+rVV10 and ωB97M-V, but within tenfold on the two by rev-vdW-DF2, optB88-vdW and HSE06-D3(BJ). It's under 10^-4 s⁻¹ on both by all 5 methods. Its reaction on H-terminated Ge has these doubts. Another proposed path, which might be lower, came to nothing in DFT. Our H-terminated Ge(100) is taken to keep all its H, but a dimer's loss of H₂ costs only 1.3 eV on average in r²SCAN+rVV10. So a hot face has some bare dimers, whose reactions are left out, and can outweigh those that are given.", "r²SCAN+rVV10": -1.4, "rev-vdW-DF2": 0.1, "optB88-vdW": -0.4, "HSE06-D3(BJ)": 0.3, "ωB97M-V": -4.0}, {"member": "Si(100)-(2×1), with one Cl on each dimer atom", "note": "By r²SCAN+rVV10, on Cl-terminated Si the precursor is taken up by reacting (Ge₂H₆ → GeH₂(GeH₃)* + H*, opening one of the face's Si–Si bonds), at under 10^-10 s⁻¹. On Cl-terminated Si the top is approximate, so the rate is rough. On SiO₂ the precursor is taken up by reacting (O–H* + Ge₂H₆ → O–GeH₂(GeH₃)* + H₂), at under 10^-10 s⁻¹. Its calculated uptake is at least tenfold faster on SiO₂ by r²SCAN+rVV10, rev-vdW-DF2 and optB88-vdW, but left undecided between the two by HSE06-D3(BJ) and ωB97M-V. It's under 10^-4 s⁻¹ on both by all 5 methods. Its reaction on Cl-terminated Si has these doubts. Its top is the highest structure on the lowest way through all that DFT's search calculated, and may be no true saddle."}, {"member": "Si(100)-(2×1), with one H on each dimer atom", "note": "By r²SCAN+rVV10, on H-terminated Si the precursor is taken up by reacting (Ge₂H₆ → GeH₂(GeH₃)* + H*, opening one of the face's Si–Si bonds), at under 10^-10 s⁻¹. On SiO₂ the precursor is taken up by reacting (O–H* + Ge₂H₆ → O–GeH₂(GeH₃)* + H₂), at under 10^-10 s⁻¹. Its calculated uptake is at least tenfold faster on SiO₂ by all 5 methods. It's under 10^-4 s⁻¹ on both by all 5 methods. Our H-terminated Si(100) is taken to keep all its H, but a dimer's loss of H₂ costs only 2.2 eV on average in r²SCAN+rVV10. So a hot face has some bare dimers, whose reactions are left out, and can outweigh those that are given.", "r²SCAN+rVV10": -5.7, "rev-vdW-DF2": -4.6, "optB88-vdW": -5.8, "HSE06-D3(BJ)": -3.8, "ωB97M-V": -7.7}, {"member": "Si(110), with one H on each top Si atom", "note": "By r²SCAN+rVV10, on H-terminated Si(110) the precursor is taken up by reacting (Ge₂H₆ → GeH₂(GeH₃)* + H*, opening one of the face's Si–Si bonds), at under 10^-10 s⁻¹. On H-terminated Si(110) part of that reaction's way has no calculated top, so the rate may be too high. On SiO₂ the precursor is taken up by reacting (O–H* + Ge₂H₆ → O–GeH₂(GeH₃)* + H₂), at under 10^-10 s⁻¹. Its calculated uptake is at least tenfold faster on SiO₂ by all 5 methods. It's under 10^-4 s⁻¹ on both by all 5 methods. Its reaction on H-terminated Si(110) has these doubts. A stretch of its way has no located saddle, and a higher one may lie there.", "r²SCAN+rVV10": -8.4, "rev-vdW-DF2": -7.8, "optB88-vdW": -8.9, "HSE06-D3(BJ)": -6.4, "ωB97M-V": -10.3}, {"member": "Si₀.₅Ge₀.₅(100)-(2×1), with one Cl on each dimer atom", "note": "By r²SCAN+rVV10, on Cl-terminated SiGe the precursor is taken up by reacting (Ge₂H₆ → GeH₂(GeH₃)* + H*), at under 10^-10 s⁻¹. On Cl-terminated SiGe a reaction whose path wasn't found could be faster. On SiO₂ the precursor is taken up by reacting (O–H* + Ge₂H₆ → O–GeH₂(GeH₃)* + H₂), at under 10^-10 s⁻¹. Its calculated uptake is left undecided between the two by all 5 methods. It's under 10^-4 s⁻¹ on both by all 5 methods. Its binding on Cl-terminated SiGe has these doubts. The search for poses also met a reacted state (Ge₂H₆ → GeH₃* + GeH₃(Cl)*, with what it took from the face in brackets) at about -0.5 eV in r²SCAN+rVV10, below the bound molecule and every product on the surface that is given. No path to it is given, so the molecule may be held more firmly than these values and rates suggest."}, {"member": "Si₀.₅Ge₀.₅(100)-(2×1), with one H on each dimer atom", "note": "By r²SCAN+rVV10, on H-terminated SiGe the precursor is taken up by reacting (Ge–H* + Ge₂H₆ → Ge–GeH₂(GeH₃)* + H₂), at under 10^-10 s⁻¹. On H-terminated SiGe that reaction may have an easier way than the one that is given, so the rate may be too low. On H-terminated SiGe every H is taken to stay, but some may leave as H₂ at this temperature, and the uptake at the freed atoms, which is left out, could be far faster and so overturn any lead of the other face's. On SiO₂ the precursor is taken up by reacting (O–H* + Ge₂H₆ → O–GeH₂(GeH₃)* + H₂), at under 10^-10 s⁻¹. Its calculated uptake is at least tenfold faster on SiO₂ by all 5 methods. It's under 10^-4 s⁻¹ on both by all 5 methods. Its reaction on H-terminated SiGe has these doubts. Another proposed path, which might be lower, came to nothing in DFT. Our H-terminated SiGe(100) is taken to keep all its H, but a dimer's loss of H₂ costs only 1.7 eV on average in r²SCAN+rVV10. So a hot face has some bare dimers, whose reactions are left out, and can outweigh those that are given.", "r²SCAN+rVV10": -3.5, "rev-vdW-DF2": -2.2, "optB88-vdW": -3.1, "HSE06-D3(BJ)": -1.4, "ωB97M-V": -3.5}, {"member": "bare Ge(100), with buckled dimers (p(2×2))", "note": "By r²SCAN+rVV10, on bare Ge the precursor is taken up by reacting (Ge₂H₆ → GeH₂(GeH₃)* + H*), at about 10^2 s⁻¹. On SiO₂ the precursor is taken up by reacting (O–H* + Ge₂H₆ → O–GeH₂(GeH₃)* + H₂), at under 10^-10 s⁻¹. Its calculated uptake is at least tenfold faster on bare Ge by all 4 methods. Its binding on bare Ge has these doubts. Scissions were searched for within a row of dimers. One across the trough between two rows is given only if a pose fell that way, and its top might be lower, as one molecule's was by 0.25 eV.", "r²SCAN+rVV10": 13.4, "rev-vdW-DF2": 10.7, "optB88-vdW": 9.6, "HSE06-D3(BJ)": 14.1}, {"member": "bare Si(100), with buckled dimers (p(2×2))", "note": "By r²SCAN+rVV10, on bare Si the precursor is taken up by reacting (Ge₂H₆ → GeH₂(GeH₃)* + H*), at about 10^4 s⁻¹. On SiO₂ the precursor is taken up by reacting (O–H* + Ge₂H₆ → O–GeH₂(GeH₃)* + H₂), at under 10^-10 s⁻¹. Its calculated uptake is at least tenfold faster on bare Si by all 4 methods. Its binding on bare Si has these doubts. Scissions were searched for within a row of dimers. One across the trough between two rows is given only if a pose fell that way, and its top might be lower, as one molecule's was by 0.25 eV. Its reaction on bare Si has these doubts. ", "r²SCAN+rVV10": 16.1, "rev-vdW-DF2": 15.2, "optB88-vdW": 13.6, "HSE06-D3(BJ)": 16.1}, {"member": "bare Si₀.₅Ge₀.₅(100), with buckled dimers (p(2×2))", "note": "By r²SCAN+rVV10, on bare SiGe the precursor is taken up by reacting (Ge₂H₆ → GeH₂(GeH₃)* + H*), at about 10^4 s⁻¹. On SiO₂ the precursor is taken up by reacting (O–H* + Ge₂H₆ → O–GeH₂(GeH₃)* + H₂), at under 10^-10 s⁻¹. Its calculated uptake is at least tenfold faster on bare SiGe by all 4 methods. Its binding on bare SiGe has these doubts. Scissions were searched for within a row of dimers. One across the trough between two rows is given only if a pose fell that way, and its top might be lower, as one molecule's was by 0.25 eV.", "r²SCAN+rVV10": 15.8, "rev-vdW-DF2": 13.6, "optB88-vdW": 12.6, "HSE06-D3(BJ)": 15.9}], "agreement": {"margin": 1.0, "all methods": {"on_each_member's_sign": {"agree": 6, "disagree": 0, "too_close_to_tell": 1}, "on_each_pair's_order": {"agree": 19, "disagree": 0, "too_close_to_tell": 2}}, "rev-vdW-DF2 against r²SCAN+rVV10": {"on_each_member's_sign": {"agree": 6, "disagree": 0, "too_close_to_tell": 1}, "on_each_pair's_order": {"agree": 20, "disagree": 0, "too_close_to_tell": 1}, "mean_difference": -0.186, "mean_absolute_difference_as_percent_of_the_mean_size": 16.0, "mean_absolute_difference_in_changes_between_members_as_percent_of_their_mean_size": 16.2}, "optB88-vdW against r²SCAN+rVV10": {"on_each_member's_sign": {"agree": 6, "disagree": 0, "too_close_to_tell": 1}, "on_each_pair's_order": {"agree": 20, "disagree": 0, "too_close_to_tell": 1}, "mean_difference": -1.24, "mean_absolute_difference_as_percent_of_the_mean_size": 17.9, "mean_absolute_difference_in_changes_between_members_as_percent_of_their_mean_size": 18.0}, "HSE06-D3(BJ) against r²SCAN+rVV10": {"on_each_member's_sign": {"agree": 6, "disagree": 0, "too_close_to_tell": 1}, "on_each_pair's_order": {"agree": 20, "disagree": 0, "too_close_to_tell": 1}, "mean_difference": 1.21, "mean_absolute_difference_as_percent_of_the_mean_size": 13.2, "mean_absolute_difference_in_changes_between_members_as_percent_of_their_mean_size": 8.5}, "ωB97M-V against r²SCAN+rVV10": {"on_each_member's_sign": {"agree": 4, "disagree": 0}, "on_each_pair's_order": {"agree": 5, "disagree": 0, "too_close_to_tell": 1}, "mean_difference": -1.62, "mean_absolute_difference_as_percent_of_the_mean_size": 34.2, "mean_absolute_difference_in_changes_between_members_as_percent_of_their_mean_size": 34.1}}}, {"quantity": "the precursor's binding energy on the first clean surface less that on the second, in eV, which is negative where the first binds it more strongly", "methods_and_checks": ["Plane-wave PAW DFT, on periodic slabs. Learned potentials quenched any glass and proposed the poses and paths, and r²SCAN+rVV10 refined the lowest, so it gives the structures, bond lengths and charges. The other functionals' energies are single points on those structures, with hybrids only where the slab has a gap. A lower pose or path may exist, and only a few sorts of first reaction were searched. This method's transition states missed our check against measurements: r²SCAN+rVV10 put 18 of 19, mostly of small molecules on silicon and metals, lower against the gas than experiments do, and was off by 0.38 eV on average (76% of their mean size, or 3.7 decades in a rate at 250 °C), and rev-vdW-DF2 by 0.30 eV (59%). A second check judged r²SCAN+rVV10's mean errors by pass marks that we fixed beforehand. Its measurements are mostly of small molecules, and its desorptions mostly of weakly bound ones, near 200 K. The 55 free-energy barriers to desorption from metals were 22% off, mostly too high, which passes, but is no better than guessing one value for all (rev-vdW-DF2 was 30% off, mostly too low, and misses). Without Au and Ag r²SCAN+rVV10's error is 32%, which would miss. The 31 on bare oxides and graphite were 18% off, which passes (rev-vdW-DF2 was 29% off, and misses). The 20 prefactors of desorption were 1.5 decades off, mostly too high, which only just passes, but is no better than guessing one value for all. The 16 free-energy barriers to a first reaction on metals were 26% off, mostly too low, which misses (rev-vdW-DF2 was 26% off, mostly too low, and misses). The 14 free-energy barriers to a layer's decomposition on metals were 51% off, mostly too high, which misses, and is no better than guessing one value for all (rev-vdW-DF2 was 50% off, and misses). The worst was four times too high, in a perfect layer that left its fragments no free site, and 3 more layers gave no value. The 10 chances that a precursor reacts at a collision were 4.2 decades off, too high in 8, which misses, and is no better than guessing one value for all (rev-vdW-DF2 was 4.0 decades off, too high in 8, and misses). About half of those references are our estimates from the dose that saturates a face, whereas the calculation is for its best site. The 12 chances that H₂ or CH₄ reacts at a collision with a metal were 1.6 decades off, too high in 12, which passes (rev-vdW-DF2 was 1.0 decades off, too high in 10, and passes). The 43 full layers' densities were 27% off, which misses. On metals the outcome was right for 42 of 43 molecules that react on heating, and 18 of 27 that leave whole, which misses. Another 5 of its slowest cases hadn't ended. No rate was checked for a precursor of Mo, Ru or Hf, on a native oxide, or for any precursor on a layer. These are calculated steps on ideal slabs, and no forecast of whether or where a film grows, even where the methods agree. A rule that we built on such steps called 22 of 50 published cases of selective deposition rightly (44%), where always saying “no selectivity” gets 25."], "members": [{"member": "Ge(100)-(2×1), with one H on each dimer atom", "note": "Our H-terminated Ge(100) is taken to keep all its H, but a dimer's loss of H₂ costs only 1.3 eV on average in r²SCAN+rVV10. So a hot face has some bare dimers, whose reactions are left out, and can outweigh those that are given.", "r²SCAN+rVV10": 0.15, "rev-vdW-DF2": 0.19, "optB88-vdW": 0.26, "HSE06-D3(BJ)": 0.13, "ωB97M-V": 0.07}, {"member": "Si(100)-(2×1), with one Cl on each dimer atom", "r²SCAN+rVV10": 0.29, "rev-vdW-DF2": 0.3, "optB88-vdW": 0.39, "HSE06-D3(BJ)": 0.38, "ωB97M-V": 0.29}, {"member": "Si(100)-(2×1), with one H on each dimer atom", "note": "Our H-terminated Si(100) is taken to keep all its H, but a dimer's loss of H₂ costs only 2.2 eV on average in r²SCAN+rVV10. So a hot face has some bare dimers, whose reactions are left out, and can outweigh those that are given.", "r²SCAN+rVV10": 0.18, "rev-vdW-DF2": 0.18, "optB88-vdW": 0.27, "HSE06-D3(BJ)": 0.16, "ωB97M-V": 0.09}, {"member": "Si(110), with one H on each top Si atom", "r²SCAN+rVV10": 0.29, "rev-vdW-DF2": 0.27, "optB88-vdW": 0.38, "HSE06-D3(BJ)": 0.33, "ωB97M-V": 0.26}, {"member": "Si₀.₅Ge₀.₅(100)-(2×1), with one Cl on each dimer atom", "note": "Its binding on Cl-terminated SiGe has these doubts. The search for poses also met a reacted state (Ge₂H₆ → GeH₃* + GeH₃(Cl)*, with what it took from the face in brackets) at about -0.5 eV in r²SCAN+rVV10, below the bound molecule and every product on the surface that is given. No path to it is given, so the molecule may be held more firmly than these values and rates suggest.", "r²SCAN+rVV10": 0.28, "rev-vdW-DF2": 0.3, "optB88-vdW": 0.39, "HSE06-D3(BJ)": 0.37, "ωB97M-V": 0.29}, {"member": "Si₀.₅Ge₀.₅(100)-(2×1), with one H on each dimer atom", "note": "Our H-terminated SiGe(100) is taken to keep all its H, but a dimer's loss of H₂ costs only 1.7 eV on average in r²SCAN+rVV10. So a hot face has some bare dimers, whose reactions are left out, and can outweigh those that are given.", "r²SCAN+rVV10": 0.16, "rev-vdW-DF2": 0.18, "optB88-vdW": 0.27, "HSE06-D3(BJ)": 0.15, "ωB97M-V": 0.08}, {"member": "bare Ge(100), with buckled dimers (p(2×2))", "note": "Its binding on bare Ge has these doubts. Scissions were searched for within a row of dimers. One across the trough between two rows is given only if a pose fell that way, and its top might be lower, as one molecule's was by 0.25 eV.", "r²SCAN+rVV10": -0.08, "rev-vdW-DF2": 0.03, "optB88-vdW": 0.13, "HSE06-D3(BJ)": -0.09}, {"member": "bare Si(100), with buckled dimers (p(2×2))", "note": "Its binding on bare Si has these doubts. Scissions were searched for within a row of dimers. One across the trough between two rows is given only if a pose fell that way, and its top might be lower, as one molecule's was by 0.25 eV.", "r²SCAN+rVV10": -0.18, "rev-vdW-DF2": -0.15, "optB88-vdW": -0.04, "HSE06-D3(BJ)": -0.21}, {"member": "bare Si₀.₅Ge₀.₅(100), with buckled dimers (p(2×2))", "note": "Its binding on bare SiGe has these doubts. Scissions were searched for within a row of dimers. One across the trough between two rows is given only if a pose fell that way, and its top might be lower, as one molecule's was by 0.25 eV.", "r²SCAN+rVV10": -0.18, "rev-vdW-DF2": -0.06, "optB88-vdW": 0.04, "HSE06-D3(BJ)": -0.19}], "agreement": {"margin": 0.05, "all methods": {"on_each_member's_sign": {"agree": 6, "disagree": 1, "too_close_to_tell": 2}, "on_each_pair's_order": {"agree": 29, "disagree": 0, "too_close_to_tell": 7}}, "rev-vdW-DF2 against r²SCAN+rVV10": {"on_each_member's_sign": {"agree": 8, "disagree": 0, "too_close_to_tell": 1}, "on_each_pair's_order": {"agree": 29, "disagree": 0, "too_close_to_tell": 7}, "mean_difference": 0.0367, "mean_absolute_difference_as_percent_of_the_mean_size": 20.7, "mean_absolute_difference_in_changes_between_members_as_percent_of_their_mean_size": 23.8}, "optB88-vdW against r²SCAN+rVV10": {"on_each_member's_sign": {"agree": 6, "disagree": 1, "too_close_to_tell": 2}, "on_each_pair's_order": {"agree": 29, "disagree": 0, "too_close_to_tell": 7}, "mean_difference": 0.131, "mean_absolute_difference_as_percent_of_the_mean_size": 65.9, "mean_absolute_difference_in_changes_between_members_as_percent_of_their_mean_size": 23.8}, "HSE06-D3(BJ) against r²SCAN+rVV10": {"on_each_member's_sign": {"agree": 9, "disagree": 0}, "on_each_pair's_order": {"agree": 29, "disagree": 0, "too_close_to_tell": 7}, "mean_difference": 0.0133, "mean_absolute_difference_as_percent_of_the_mean_size": 17.9, "mean_absolute_difference_in_changes_between_members_as_percent_of_their_mean_size": 23.0}, "ωB97M-V against r²SCAN+rVV10": {"on_each_member's_sign": {"agree": 6, "disagree": 0}, "on_each_pair's_order": {"agree": 9, "disagree": 0, "too_close_to_tell": 6}, "mean_difference": -0.045, "mean_absolute_difference_as_percent_of_the_mean_size": 21.5, "mean_absolute_difference_in_changes_between_members_as_percent_of_their_mean_size": 66.4}}}]}